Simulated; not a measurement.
{"film": "amorphous Al–Sn–Zn oxide (Al:Sn:Zn = 1:2:4)", "defect": "one added H", "series": "Added H atoms in amorphous Al–Sn–Zn oxide (Al:Sn:Zn = 1:2:4), from site to site", "method": "Plane-wave PAW DFT in our DFT code, at the one k-point (¼, ¼, ¼) and at the film's own fixed lattice. r²SCAN found the structures, with the middle of a smooth cutoff at 330 eV in the searches and then at 540 eV. HSE06, DD-PBE0 and HISS are single points at those structures, at 510 eV. DD-PBE0 has 1/ε∞ = 0.287 of exact exchange, by the film's calculated ε∞, and HISS is a double range-separated hybrid. An even number of electrons was relaxed without spin, and then tested for a lower magnetic state in r²SCAN, but in the hybrids only at saddles with a narrow gap. \"HSE06, relaxed\" is no single point, but has each structure converged again in HSE06. At each charge DFT relaxed starting structures about the site, and for a full shell that stayed there a learned potential proposed more. The lowest form at the site was taken, which needn't be the lowest in the cell. Where hops were searched, it then settled, step by step, into any lower minimum that it reaches with its electrons kept, either over less than 0.2 eV or, if that minimum is no hop away, by a way no higher than its lowest hop. Values are for the settled form unless they say otherwise. H was searched throughout one sphere, of radius 3.5 Å about an O, so its forms lie at different places. At +1 it's a hydroxyl. At −1 it was searched as H⁻ on metal, and separately as a hydroxyl beside two electrons that metals trap within 4.2 Å of the H, and a level takes the lower of those in each method unless it says otherwise. That second search mostly began by drawing two metals together as the O between them made way, or by making room for a lone pair on any Sn, Sb or Ge. It had no learned potential, hops or settling, so how fast its form arises is unknown, and charge 0 wasn't started from it. A formation energy has the Fermi level at the conduction edge, counts O from ½O₂ and H from ½H₂ at rest, and has Kumagai and Oba's correction for a charge's images. A level (q/q′) is the Fermi level at which those charges tie. Levels are counted from the same method's conduction edge in the perfect cell, with its atoms at rest, so a negative one is in the gap and a positive one in the band. That edge is at Γ, from a 2×2×2 mesh. Electrons that spread over more than a quarter of the atoms are the band's, and give no value. Atoms' shares and charges, lengths and harmonic wavenumbers are r²SCAN's. A free energy adds the ideal gas and three modes for each atom that comes or goes, and no other change in the film's vibrations or edges. To see whether the glass itself had relaxed, each full shell's form was undone, with any missing O put back in the best of up to 25 holes. A form one hop away wasn't, and may include such a gain. It's the end of one of the lowest few hops, and others may end lower. A metal counts as bonded to O and to H within 2.35 and 2.2 Å for Al, 2.6 and 2.35 Å for Sn and 2.5 and 2.25 Å for Zn. A bond to O is broken or made if it passes that by 0.15 Å on both sides. Coordinates are in Å from the O, the vacant site, the H or the middle of two H.", "film's_making": "The film is modelled by 6 cubic and periodic cells of 165 atoms, with no surface and no hydrogen of their own. They're fully oxidised (Al at +3, Sn at +4, Zn at +2), so no cation dopes them, and they have no carriers. A learned potential cooled each from a melt, at 30 K/ps from 1,900 to 700 K, at no pressure. Its cations began mixed at random, and cells so small can't show whether they would separate. r²SCAN relaxed the cells to zero pressure, though a cube keeps a shear stress, mostly of 1 to 2 GPa, and aged them: it put a vacancy (neutral, and +2) or a proton at each O, or a hydride beside each metal atom, relaxed, undid that and relaxed again, and kept forms that were over 0.04 eV lower with no O–O or metal–metal bond. A wider search can still find lower ones. A sputtered or ALD film isn't made so, and its structure may differ.", "known_errors": "A random sample of defects was repeated, across some tens of amorphous oxides of In or Sn with various other cations. At the same structures, 34 r²SCAN levels differed in VASP by 0.03 eV, and 70 formation energies by 0.05 (root mean squares; 2 and 4% of the gap). From each method's conduction edge, 136 levels lay on average 0.53 eV higher in r²SCAN than in the RPA with G₀W₀'s edge, and 0.38 higher in HSE06 (20 and 14% of G₀W₀'s gap). DD-PBE0's and HISS's differed from the RPA's by 2 and 4% of it (root mean squares), though their gaps are 19 and 23% wider. None of those was a one-electron level, or that of a hydroxyl's own search. At 16 sites in ten oxides with other cations than In, Ga and Zn, about 50% more starts were added to r²SCAN's search for a hydroxyl at −1. Fourteen kept their energy within 0.05 eV. One came out 0.09 eV higher, and one 0.74 lower, which lowers its level by about a third of r²SCAN's gap. The following tests are of the same methods in amorphous In–Ga–Zn oxides. At 34 sites r²SCAN's search was repeated with twice the effort and another seed. Of their 60 forms, 49 kept their energy within 0.05 eV. Seven came out lower, by up to 0.4 eV (about 30% of r²SCAN's gap), and four higher, by up to 0.75. Forms in five compositions were relaxed again in cells eight times as large, in r²SCAN at the lower cutoff and with no new search. Some bare vacancies then gave their electrons to the band, and fell by 0.4 to 1.5 eV (30% of r²SCAN's gap or more), so the small cell can hold forms that a film wouldn't. They were all three neutral ones whose filled level lay within 0.3 eV of the conduction edge, three of 13 from there to 0.7, and seven of nine at +1 within 0.6, but none of 13 deeper forms. With electrons kept at the defect, 39 levels moved by 0.05 eV (root mean square; 4% of that gap), and 81 formation energies by 0.06, but 20 others, in which more than five atoms move over 0.5 Å, by 0.18 (15%). Those tests were made before the hydroxyl was searched at −1. With about twice the starts its energy stayed within 0.05 eV at 17 of 24 sites, fell at six, by up to 0.3 eV (about 25% of r²SCAN's gap), and rose at one, by 0.4. A site then also starts from the whole cell's other minima, which lowered about one in eight, by a median of 0.3 eV and up to 1.2. Others may be missed by as much. In cells eight times as large, 20 forms with two electrons trapped beside one H were relaxed again too. Five of the nine whose filled level lay over r²SCAN's conduction edge or within 0.3 eV of it gave them to the band, but none of 11 deeper ones. With their electrons kept, their levels moved by 0.05 eV (root mean square; 3% of r²SCAN's gap). With the hydroxyl, 13 r²SCAN levels differed in VASP by 0.02 eV (2% of the gap), and 11 lay on average 0.57 eV over the RPA's, HSE06's 0.36 over, DD-PBE0's 0.04 under and HISS's 0.06 over (19, 12, 1 and 2% of G₀W₀'s gap). The correction for images puts its whole charge at the H, which by a model of two point charges lowers its level by about 0.02 eV.", "lab_check": "Nothing that this method gives for defects in this film has been checked against measurements. Against six measured amorphous oxides with Sn or Mg, HSE06's gaps were on average 31% too narrow, and HISS's and DD-PBE0's 12 and 15% off (root mean squares). What follows is of the same method in oxides of In, Ga and Zn alone. We found no measured thermodynamic level or formation energy of this defect in an amorphous film, so those and their trends with composition are unchecked. r²SCAN and HSE06 make H a shallow donor in crystalline ZnO, In₂O₃ and β-Ga₂O₃, as H or muonium is observed to be, while DD-PBE0 and HISS put its (+1/−1) level 0.3 eV under β-Ga₂O₃'s conduction edge. In dense amorphous InGaZnO₄ each method makes the lowest H⁺ stabler than the lowest H⁻ up to the conduction edge, in all eight cells, and in HSE06 no neutral atom was stable at any of 58 sites, as measured carriers and muons imply. A hydroxyl beside two trapped electrons, which was searched after that check, is stabler than the cell's lowest H⁺ at the edge in one of them in DD-PBE0 and HISS, and in none in r²SCAN or HSE06. With no bar set, H⁻'s filled level there (at the 50 or so sites where it stood out from the valence band) was on average 27% shallower in HSE06 than a measured state that grows with H but may be OH's, and 3 to 6% deeper in HISS and DD-PBE0. Five of hydrogen's harmonic wavenumbers in crystalline ZnO and In₂O₃ were 5.3% from measured ones in r²SCAN (root mean square, with the stretches' anharmonicity taken out), which just misses our bar of 5%. HSE06's gap of amorphous InGaZnO₄ is 21% under measured ones, and DD-PBE0's and HISS's are 8 to 9% over.", "cell": {"atoms": "Al10 Sn20 Zn40 O95", "side_Å": 12.59, "film's_density_g/cm³": 5.56}, "site": "cell 4, site 123, an O that was chosen at random, apart from its cell's others", "cell's_gap_eV": {"r²SCAN": 1.6, "HSE06": 2.72, "DD-PBE0": 3.79, "HISS": 3.67, "HSE06, relaxed": 2.78}, "calculated_static_permittivity_in_the_correction": 12.4, "charges": [{"charge": "+1", "starting_structures": "53, of which 13 went to another place or bonding", "hydrogen_is": "a hydroxyl", "hydrogen": [{"nearest_O_Å": 0.977, "next_O_Å": 2.06, "between_those_O_Å": 3.03, "nearest_O's_metals": "Al at 1.88 Å (5 O), Sn at 2.09 Å (6 O)", "Bader_charge_e": 0.6}], "from_the_chosen_site_Å": 2.29, "film's_change": {"furthest_move": "Zn by 0.59 Å", "move_over_0.5_Å": "1 Zn", "bonds_broken": "1 Zn–O", "bonds_made": "2 Zn–O"}, "atoms_within_3.5_Å_xyz": "H 0.00 0.00 0.00; O -0.98 0.02 0.04; O 2.05 0.12 0.13; Al -1.55 -1.67 0.61; O 0.02 -2.50 0.21; O 0.30 1.11 -2.23; Sn -1.59 1.36 -1.45; Zn 1.90 1.52 -1.33; Zn -1.05 0.59 2.54; Sn 1.94 -2.03 0.32; O -1.10 -1.32 2.38; O 0.78 1.28 2.59; O -0.94 2.95 -0.35; Sn 2.63 1.41 1.61; O 1.95 2.84 0.22; O -1.95 0.03 -2.89", "H's_wavenumbers_cm⁻¹": [3511, 1136, 711], "formation_energy_eV": {"r²SCAN": -0.61, "HSE06": -0.39, "DD-PBE0": 0.04, "HISS": -0.09, "HSE06, relaxed": -0.35}, "of_which_the_images'_correction_in_r²SCAN_eV": 0.11, "a_lower_form_one_hop_away": {"hop": "the proton moves to another O", "barrier_in_r²SCAN_eV": 0.37, "formation_energy_eV": {"r²SCAN": -1.09, "HSE06": -0.92, "DD-PBE0": -0.5, "HISS": -0.67, "HSE06, relaxed": -0.87}}, "to_add_for_a_free_energy_eV": {"for its H, against 0.05 bar of H₂": {"100 °C": 0.45}}}, {"charge": "0", "searched_without": "any start from the hydroxyl beside trapped electrons, which with one electron may be a form too, and the lowest", "starting_structures": "2, of which 2 gave electrons to the conduction band", "no_form": "r²SCAN found none here, and the hybrids weren't tried."}, {"charge": "−1", "searched_as": "H⁻ on metal", "starting_structures": "45, of which 9 went to another place or bonding and 9 gave electrons to the conduction band", "hydrogen_is": "H on metal", "hydrogen": [{"nearest_O_Å": 2.49, "its_metals": "Zn at 1.69 Å (4 O), Zn at 1.75 Å (4 O)", "Bader_charge_e": -0.44}], "from_the_chosen_site_Å": 4.14, "film's_change": {"furthest_move": "Zn by 0.56 Å", "move_over_0.5_Å": "1 Zn", "bonds_broken": "1 Zn–O", "bonds_made": "1 Zn–O"}, "atoms_within_3.5_Å_xyz": "H 0.00 0.00 0.00; Zn 0.81 1.04 -1.05; Zn 0.20 -1.53 0.81; O -0.14 1.83 1.68; O -1.37 -2.23 -0.28; O 1.65 -0.55 2.04; O 1.65 -2.08 -0.54; O 0.16 -0.11 -2.71; Zn -1.21 0.43 2.53; Zn -1.10 -1.47 -2.21; O -0.48 2.57 -1.22; O 2.01 2.09 0.28; Zn 1.86 -1.01 -2.13; O -2.76 0.02 1.55; O -2.82 -0.12 -1.45; Zn -2.18 1.68 -1.66; Sn 1.83 1.47 2.21; O 2.59 0.91 -2.07; Sn -3.18 -1.43 0.21", "H's_wavenumbers_cm⁻¹": [1500, 851, 757], "highest_filled_Kohn–Sham_level_with_over_8%_on_H,_where_near_or_over_the_valence_edge_eV": {"r²SCAN": -1.11, "HSE06": -2.08, "DD-PBE0": -3.12, "HISS": -2.89, "HSE06, relaxed": -2.14}, "formation_energy_eV": {"r²SCAN": 0.98, "HSE06": 0.89, "DD-PBE0": 0.43, "HISS": 0.54, "HSE06, relaxed": 0.84}, "of_which_the_images'_correction_in_r²SCAN_eV": 0.11, "to_add_for_a_free_energy_eV": {"for its H, against 0.05 bar of H₂": {"100 °C": 0.31, "250 °C": 0.43}}}, {"charge": "−1", "searched_as": "a hydroxyl beside two trapped electrons", "starting_structures": "114, of which 37 gave electrons to the conduction band, 30 went to another place or bonding and 3 trapped their charge elsewhere in the film. The structure given was relaxed from a minimum of another search in this cell", "hydrogen_is": "a hydroxyl", "hydrogen": [{"nearest_O_Å": 0.984, "next_O_Å": 1.81, "between_those_O_Å": 2.71, "nearest_O's_metals": "Sn at 2.10 Å (6 O), Sn at 2.24 Å (6 O)", "Bader_charge_e": 0.61}], "trapped_electrons": {"of_the_highest_filled_level": "Sn with 4 O has 34% (and gains 1.09 e)"}, "from_the_chosen_site_Å": 3.46, "film's_change": {"furthest_move": "O by 2.48 Å", "move_over_0.5_Å": "9 O, 1 Al and 3 Zn", "bonds_broken": "2 Al–O, 5 Sn–O and 10 Zn–O", "bonds_made": "1 Al–O, 3 Sn–O and 11 Zn–O"}, "atoms_within_3.5_Å_xyz": "H 0.00 0.00 0.00; O 0.00 -0.47 -0.86; O -0.80 1.11 1.18; Al -2.07 -0.14 1.24; Sn 0.33 1.26 -2.25; Sn 1.69 -1.61 -1.36; O 0.68 2.62 -0.80; O -1.61 -1.83 1.47; O -1.59 1.73 -1.71; Sn -1.23 2.77 -0.02; O 2.96 -0.70 -0.07; O -3.16 -0.14 -0.10; O 2.11 0.34 -2.33; Sn 2.51 -0.49 1.93; O 0.88 -3.14 -0.12", "H's_wavenumbers_cm⁻¹": [3346, 956, 922], "trapped_electrons'_Kohn–Sham_level_eV": {"r²SCAN": -1.05, "HSE06": -1.75, "DD-PBE0": -2.72, "HISS": -2.37, "HSE06, relaxed": -1.77}, "formation_energy_eV": {"r²SCAN": 0.23, "HSE06": 0.02, "DD-PBE0": -0.4, "HISS": -0.2, "HSE06, relaxed": -0.03}, "of_which_the_images'_correction_in_r²SCAN_eV": 0.04, "relaxed_at_+1,_in_r²SCAN_at_the_lower_cutoff": {"over_the_form_given_at_+1_eV": 1.95, "film's_furthest_atom_from_its_first_place_Å": 2.3}}], "level_(+1/−1)_from_the_conduction_edge_eV": {"r²SCAN": 0.42, "HSE06": 0.21, "DD-PBE0": -0.22, "HISS": -0.06, "HSE06, relaxed": 0.16}, "that_level_with_each_form_at_−1_eV": {"searched as H⁻ on metal": {"r²SCAN": 0.79, "HSE06": 0.64, "DD-PBE0": 0.2, "HISS": 0.31, "HSE06, relaxed": 0.59}, "searched as a hydroxyl beside two trapped electrons": {"r²SCAN": 0.42, "HSE06": 0.21, "DD-PBE0": -0.22, "HISS": -0.06, "HSE06, relaxed": 0.16}}, "that_level_with_the_lower_forms_one_hop_away_eV": {"r²SCAN": 0.66, "HSE06": 0.47, "DD-PBE0": 0.05, "HISS": 0.23, "HSE06, relaxed": 0.42}, "stable_charge_at_the_conduction_edge,_before_any_hop": {"r²SCAN": "+1", "HSE06": "+1", "DD-PBE0": "−1", "HISS": "−1", "HSE06, relaxed": "+1"}, "those_methods_agree_on_it": false, "repeats": [{"method": "Exact exchange with RPA correlation in our DFT code, on r²SCAN's orbitals, with a screening cutoff of 200 eV and at the same k-point and structures. The program warns of so coarse a mesh, but in one InGaZnO₄ cell a 2×2×2 one moved a level and two barriers by under 0.01 eV (about 1% of a barrier). The gap and the edge are G₀W₀'s, on r²SCAN, with a 2×2×2 mesh and a screening cutoff of 100 eV, and the images' correction is r²SCAN's.", "cell's_gap_eV": 3.23, "level_(+1/−1)_with_the_first_form_at_−1,_from_the_conduction_edge_eV": 0.17}], "notes": ["In the first form at −1, it settled outside the places or the bonding that were searched, and the values are for where it went.", "In DD-PBE0 and HISS, the other charge is the stable one after that hop.", "In the second form at −1, the film doesn't go back once the defect is undone, but in r²SCAN stays 1.86 eV over where it began."], "note_on_the_runs": "A run of rough relaxations has up to four, with the time of all and the steps of the longest.", "run_times": ["rough r²SCAN relaxations of a search, in our DFT code, 65 runs (165 to 166 atoms): 55 to 2,633 s each on 4 vCPUs (AMD EPYC, AMD EPYC 9755, Intel Xeon).", "relaxations with a learned potential, and not DFT, 2 runs (166 atoms): 5 to 8 s each on one shared H100.", "r²SCAN relaxation and single point, in our DFT code, 7 runs (165 to 166 atoms): 152 to 380 s each on 8 vCPUs (AMD EPYC, AMD EPYC 9755, Intel Xeon).", "single points in HSE06, DD-PBE0, HISS, with the search for lower states, in our DFT code, 4 runs (165 to 166 atoms): 37 to 44 s each on one H100.", "HSE06 relaxation and single point, in our DFT code, 4 runs (165 to 166 atoms): 21 to 29 s each on one H100.", "r²SCAN force constants by finite differences, in our DFT code, 3 runs (166 atoms): 233 to 567 s each on 8 vCPUs (AMD EPYC 9755, Intel Xeon).", "the molecule H₂ in each method, in our DFT code (2 atoms): 43 s on one H200.", "single point with r²SCAN, then GW, in our DFT code (165 atoms): 40 s on one H100.", "single point with r²SCAN, then the RPA, in our DFT code, 2 runs (166 atoms): 79 to 80 s each on one H100.", "single points in r²SCAN, HSE06, DD-PBE0, HISS, with the search for lower states, in our DFT code (165 atoms): 110 s on one H100.", "single points in HSE06, with the search for lower states, in our DFT code (165 atoms): 36 s on one H100."]}